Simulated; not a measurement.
{"formula": "Cs2NaCmF6", "space_group": "Fm-3m", "property": "relaxed structure and formation energy", "method": {"name": "r²SCAN", "program": "dft", "known_error": "On compounds of Pa to Cm in our tests, with or without rVV10, it missed over 50 measured formation enthalpies by 0.07 to 0.08 eV per atom and 147 volumes by 2.2% on average."}, "notes": ["DFT took every step of the relaxation. No distortion of lower symmetry was looked for, except any that an order of spins or orbitals brings, so the crystal may be unstable against one.", "The values with spin–orbit coupling rest on a further run, with no atom moved and the spins started along c. All the others leave it out. With Pa to Cm we haven't tested the coupling's effect on the formation energy against measurement, and it can differ much between functionals and between programs.", "The hull is built from a list of measured and predicted phases of these elements, in the same method. Most of those were relaxed by a learned potential and then loosely by DFT, which in a few left the potential's cell as it was.", "In our tests the cohesive energies of Th to Cm missed by up to 1 eV per atom.", "The density takes Cm's mass number as 247.", "Our list of phases has no other structure of this formula, so none was compared.", "Nearly all the compounds of Cm from which the hull is built are copies of like elements' compounds, so a missing competing phase is likelier than usual.", "Curium has no stable isotope, so this crystal is radioactive.", "The gap of a halide in r²SCAN is typically 25 to 35% too narrow, by our tests.", "With spin–orbit coupling a gap in r²SCAN is usually too narrow, so it needn't be nearer the real one than the gap without.", "r²SCAN can choose the wrong magnetic order, or give one to a crystal that really has none."], "caution": "Some of these results are doubtful; see the notes after them.", "values": {"formation_energy_eV_per_atom": -3.468, "energy_above_hull_meV_per_atom": 7, "cohesive_energy_eV_per_atom": 4.62, "band_gap_eV": 4.43, "gap_is_direct": false, "least_direct_gap_eV": 4.87, "density_g_per_cm3": 5.61, "volume_Å3_per_atom": 19.25, "magnetic_order": "ferromagnetic", "kind_of_order_is_decided_in_this_method": false, "net_moment_μB_per_formula_unit": 7.0, "formation_energy_with_spin_orbit_eV_per_atom": -3.459, "band_gap_with_spin_orbit_eV": 3.7, "dimensions_of_bonding": 3, "is_polar": false, "nearest_neighbours_Å": {"Cm–F": 2.27, "Na–F": 2.31, "Cs–F": 3.24}, "neighbours": {"Cs": "12 F at 3.24 Å [CsF₁₂ cuboctahedron]", "Na": "6 F at 2.31 Å [NaF₆ octahedron]", "Cm": "6 F at 2.27 Å [CmF₆ octahedron]", "F": "1 Cm at 2.27 Å, 1 Na at 2.31 Å and 4 Cs at 3.24 Å"}, "shortest_distances_of_other_pairs_Å": {"Cs–Na": 3.97, "Cs–Cm": 3.97}, "lowest_mixture_of_other_formulas": [{"formula": "Cs2CmF5", "space_group": "Pnma", "share_of_atoms": 0.8, "formation_energy_eV_per_atom": -3.606, "structure_is_by_analogy": true}, {"formula": "NaF", "space_group": "Fm-3m", "share_of_atoms": 0.2, "formation_energy_eV_per_atom": -2.951, "structure_is_from": "the Materials Project"}], "energy_above_that_mixture_meV_per_atom": 7}, "structure": {"cell": {"a": 9.166}, "sites": [["Cs", "8c", 0.25, 0.25, 0.25], ["Na", "4a", 0, 0, 0], ["Cm", "4b", 0.5, 0.5, 0.5], ["F", "24e", 0.2522, 0, 0]], "relaxed_in": "r²SCAN", "before_relaxation": {"source": "a guess, made by putting other elements into another crystal's structure, with its cell estimated from like compounds, by learned potentials and a fit to DFT's volumes", "space_group": "Fm-3m", "cell": {"a": 9.157}, "sites": [["Cs", "8c", 0.25, 0.25, 0.25], ["Na", "4a", 0, 0, 0], ["Cm", "4b", 0.5, 0.5, 0.5], ["F", "24e", 0.2575, 0, 0]]}}, "notes_on_the_results": {"notes": ["Another state ties with parallel spins, which are shown by convention.", "The lowest orders that were compared lie within 1 meV per magnetic atom of each other, so in this method the crystal would order only below about 10 K, if at all, unless other pairs of spins couple more strongly.", "Through its 6 F, Na shares corners with 6 Cm. Through its 6 F, Cm shares corners with 6 Na. That count leaves out Cs.", "The formation energy is relative to bcc Cs, bcc Na, antiferromagnetic distorted double hcp Cm and F₂ molecules.", "The relaxed crystal is itself among the listed phases, one built by analogy with a form of Cs₂NaSmF₆.", "The magnetic order is undecided, since the lowest states are too close to rank with confidence.", "The band gap runs from the top of the valence bands at Γ in the majority spin to the bottom of the conduction bands at L in the other. The least direct gap within one spin lies at Γ."]}, "run_times": {"relaxation_and_ground_state": ["r²SCAN single point, 5 runs (spin-polarised): from 10 s (10 atoms, 4×4×4 k-mesh, light settings) to 32 s (20 atoms, 32 k-points, light settings) on 4 vCPUs (Intel Xeon), summing to 1.8 min.", "r²SCAN single point (20 atoms, 108 k-points, spin-polarised): 14 s on 16 vCPUs (Intel Xeon).", "r²SCAN relaxation (10 atoms, 4×4×4 k-mesh, spin-polarised, 6 steps): 53 s on 4 vCPUs (Intel Xeon).", "r²SCAN single point with band energies, 3 runs (10 atoms, spin-polarised): from 8 s (3×3×3 k-mesh, bands at 11 k-points) to 39 s (6×6×6 k-mesh, bands at 33 k-points) on 4 vCPUs, summing to 58 s.", "r²SCAN+SOC single point with band energies (10 atoms, 3×3×3 k-mesh, bands at 11 k-points): 41 s on 4 vCPUs (Intel Xeon).", "r²SCAN+SOC single point with band energies (10 atoms, 3×3×3 k-mesh, with a search for the band edges over many further k-points): 59 s on 16 vCPUs (Intel Xeon).", "Together these used 37 vCPU-minutes."]}}